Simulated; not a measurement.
{"film": "amorphous InGaZnO₄ (cooled at 270 K/ps)", "defect": "one H in an oxygen vacancy", "method": "Plane-wave PAW DFT in VASP 6.6.1, with the potentials In_d, Ga_d_GW, Zn, O and H, at 450 eV, in a periodic amorphous cell of about 72 metal atoms, made self-consistent at the one k-point (¼, ¼, ¼). Each run begins with a rough one in PBEsol, which in a charged cell gives a BRMIX warning, as it starts from neutral atoms. Every run is a single point at a structure that r²SCAN relaxed in our DFT code, in a cell that a learned potential had quenched. A defect's structure is a minimum from a search about one site. It needn't be the lowest there, nor its charge the stable one. The cell has one defect for about 100 O, and a uniform background cancels any charge. Its O are matched to the perfect film's by the least movement, which also names any vacant site, and a distance from the defect is from the nearest of that site and its H. r²SCAN and LAK are meta-GGAs, and HSE06 is a screened hybrid. A shift is a core electron's binding energy, as XPS sees it, less its element's mean in the perfect cell. An initial-state shift has no hole, and is that of the depth of r²SCAN's 1s level, for the metals too. A shift with the hole comes from the cost in total energy of taking an electron from one atom's O 1s, In 3d, Ga 2p or Zn 2p shell and out of the cell, while the valence electrons relax, without spin, and the atoms and the other core electrons are held. That cost less the 1s level's depth is set against its mean over eight O, or two atoms of that metal, drawn at random from the perfect cell, and the difference is added to the initial-state shift. A defect's cell is aligned with the perfect one on the levels of the half of the atoms that lie furthest from the defect. The atoms described are any hydroxyl's O, the nearest metal to any H on metal and, where electrons are trapped, the nearby metal or pair of metals whose spheres gain most s electrons in r²SCAN. Beside an H, those must also match the metals that hold the electrons in our DFT code. If that leaves no O or no metal, the most changed one is added, which is that within 4 Å whose 1s level the defect moves most, up or down. In, Ga and Zn count as bonded to O within 2.65, 2.35 and 2.5 Å, and to H within 2.45, 2.2 and 2.25, and H to O within 1.3.", "film's_making": "The film is modelled by 8 cubic, periodic and stoichiometric cells of 168 atoms, with no surface and no hydrogen of their own. A learned potential cooled each from a melt, at 270 K/ps from 1,900 to 700 K, at no pressure. r²SCAN relaxed the cells to zero pressure, though a cube keeps a shear stress of about 1 GPa, and aged them: it put a vacancy (neutral, and +2) or a proton at each O, or a hydride beside each metal atom, relaxed, undid that and relaxed again, and kept any form that was over 0.04 eV lower with no O–O or metal–metal bond. A wider search can still find lower ones. A sputtered or ALD film isn't made so, and its structure may differ.", "known_errors": "An initial-state shift can have the wrong sign beside a defect: in our first 450 or so defects, r²SCAN's hole added 0.4 to 1.0 eV at a hydroxyl, and took 0.3 to 1.0 eV from a metal with trapped electrons, 0.2 ± 0.1 from a hydride's metal and 0.1 ± 0.2 from an O beside a vacancy. Beside a charged defect that was alone, with no free carriers, the shifts would be roughly 0.2 eV higher for each positive charge and lower for each negative one, which can be 100% of them, and that isn't added. The few drawn atoms leave the zero of the shifts with a hole unsure by about 0.04 eV, or 8% of a shift of 0.5 eV. In five defects' cells, a cutoff of 600 eV or four k-points moved r²SCAN's shifts by at most 0.01 eV, or 2% of their mean size. Between gases, such shifts were within about 5% of those of PySCF with all electrons, though each metal had only two or three gases. No larger cell was tried, and no second code has repeated a film.", "lab_check": "Against hydroxyls' measured O 1s shifts in eight crystalline hydroxides and oxyhydroxides, r²SCAN's were 14% (0.16 eV) off on average, mostly too small, which passes our bar of 25%. LAK's and HSE06's were 12% off. In amorphous InGaZnO₄, ZnGa₂O₄ and ZnAl₂O₄, seven separations of O 1s from a metal's line, less the same in that metal's own oxide, were 92% (0.23 eV) off in r²SCAN, which misses that bar, though the sources themselves scatter by 0.1 to 0.3 eV. The shifts of metal–metal bonds in GaSe and InSe had the right sign and were 33% too small, but are too few for a test. No shift at a vacancy or a hydride was checked.", "series": "XPS shifts: single H atoms in oxygen vacancies in amorphous InGaZnO₄ (cooled at 270 K/ps)", "cell": {"name": "cell 5, site 145", "atoms_with_no_defect": "In24 Ga24 Zn24 O96", "side_Å": 12.91, "film's_density_g/cm³": 5.75}, "charge": "+1", "hydrogen_is": "H on metal", "metals_about_the_vacant_site_in_the_perfect_film": "In2Ga", "atoms_within_4_Å_of_the_defect_or_described_below,_by_their_numbers_in_this_cell,_xyz_in_Å": "the vacant site: 0.25 -0.24 -0.32; H 167: 0.00 0.00 0.00; Ga 29: 0.56 1.50 0.42; In 10: -1.83 -0.57 -1.30; O 108: 0.63 1.88 -1.71; In 19: 1.87 -1.67 -1.71; O 147: 1.75 -2.29 0.30; O 127: 0.65 0.84 2.40; O 133: -1.22 -2.51 -0.93; Zn 52: -0.23 -2.85 0.71; O 155: -0.79 2.76 0.52; O 93: -2.30 1.44 -1.46; In 6: 1.90 -1.09 2.20; Ga 36: 0.20 1.00 -3.22; O 121: -1.06 -0.35 -3.20; O 165: 0.09 -1.99 2.47; O 104: 2.21 2.36 0.48; Zn 70: -0.81 -0.25 3.19; O 142: 1.64 -0.22 -3.36; Ga 42: -2.54 2.23 0.16; O 87: 3.60 -0.43 -1.51; O 156: 0.83 -2.86 -3.00; O 126: 3.61 -0.10 1.55; In 22: 3.84 1.21 -0.22", "atoms": [{"line": "O 1s of atom 126", "is": "the most changed O within 4 Å", "neighbours_(and_how_many_O_each_metal_has)": "Ga at 2.04 Å (5 O), In at 2.08 Å (5 O), Zn at 2.17 Å (5 O), In at 2.21 Å (5 O)", "from_the_defect_Å": 3.84, "in_the_perfect_film": "Ga at 1.97 Å (5 O), In at 2.08 Å (5 O), In at 2.16 Å (5 O)", "moved_from_there_Å": 0.1, "initial-state_shift_in_r²SCAN_eV": 0.19, "of_which_the_change_from_the_perfect_film_eV": 0.45, "shift_with_the_hole_eV": {"r²SCAN": -0.03, "LAK": -0.03, "HSE06": -0.02}}, {"line": "Ga 2p of atom 29", "is": "the nearest metal to an H on metal", "neighbours": "O at 1.84, 1.86, 2.09 and 2.16 Å; H at 1.66 Å; nearest metal In at 3.03 Å", "from_the_defect_Å": 1.66, "in_the_perfect_film": "O at 1.86, 1.86, 1.87, 2.16 and 2.18 Å; nearest metal In at 3.02 Å", "moved_from_there_Å": 0.16, "initial-state_shift_in_r²SCAN_eV": 0.72, "of_which_the_change_from_the_perfect_film_eV": 0.41, "shift_with_the_hole_eV": {"r²SCAN": 0.55, "LAK": 0.57, "HSE06": 0.59}}], "other_atoms_within_4_Å": {"columns": "the atom (and its neighbours), its distance from the defect in Å, its initial-state shift in r²SCAN, and the change in that from the perfect film, in eV", "rows": ["In 10 (4 O and 1 H, was 5 O) 2.32 0.61 0.46", "O 108 (InGa2) 2.57 0.15 0.22", "In 19 (5 O, was 6 O) 2.58 0.50 0.34", "O 147 (In3Zn) 2.61 0.54 0.35", "O 127 (InGa2Zn) 2.62 1.01 0.35", "O 133 (In2Zn) 2.77 0.32 0.34", "Zn 52 (4 O) 2.85 0.19 0.12", "O 155 (InGa2) 2.92 0.42 0.14", "O 93 (InGaZn) 3.08 0.09 0.27", "In 6 (5 O) 3.11 0.46 0.39", "Ga 36 (4 O) 3.16 0.25 0.14", "O 121 (In2Ga) 3.17 0.30 0.15", "O 165 (InZn3) 3.17 -0.06 0.09", "O 104 (InGaZn) 3.27 0.45 0.20", "Zn 70 (4 O) 3.30 0.70 0.07", "O 142 (In3Ga) 3.34 0.81 0.29", "Ga 42 (4 O) 3.38 0.10 0.06", "O 87 (In3Ga) 3.56 0.56 0.16", "O 156 (In3) 3.79 -0.24 0.23", "In 22 (5 O) 3.87 0.18 0.19"]}, "initial-state_shifts_in_r²SCAN_of_the_cell's_95_O": {"mean_change_from_the_perfect_film_of_the_13_within_4_Å_eV": 0.25, "greatest_eV": {"here": 1.01, "at_the_same_sites_in_the_perfect_film": 0.98}, "number_over_+0.8_eV": {"here": 3, "at_the_same_sites_in_the_perfect_film": 1}}, "rough_addition_to_the_shifts_beside_the_defect_if_it_were_alone,_with_no_background_or_free_carriers,_as_a_point_charge_in_the_film's_calculated_static_permittivity_eV": 0.21, "mean_seconds_for_one_hole_on_16_vCPUs,_with_the_last_two_starting_from_r²SCAN's_orbitals": {"the start in PBEsol": 270, "r²SCAN": 529, "LAK": 591, "HSE06": 3014}, "run_times": ["r²SCAN ground state, with core levels and field gradients, in VASP, 2 runs (168 atoms): 610 to 752 s each on 16 vCPUs (AMD EPYC, Intel Xeon).", "single points with a core hole in r²SCAN, then LAK, then HSE06, in VASP, 2 runs (168 atoms): 4,249 to 4,563 s each on 16 vCPUs (AMD EPYC).", "LAK ground state, with core levels and field gradients, in VASP (168 atoms): 1,387 s on 16 vCPUs (AMD EPYC).", "HSE06 ground state, with core levels and field gradients, in VASP (168 atoms): 3,795 s on 16 vCPUs (AMD EPYC)."]}